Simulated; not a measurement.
{"step": "CH3N(CH)CH3* → CH3N(CH)CH2* + H*", "face": "Cu(111)", "about": "Part of a network of reactions for the thermal atomic layer deposition of Cu on itself. The slab was cut from the crystal at rev-vdW-DF2's lattice (a = 3.608 Å), and is 6.2 Å thick, with its lowest 50% of atoms held. In rev-vdW-DF2's tests of this slab with Cl, CO and an adatom, a finer k-mesh than the energies' moved an energy of adsorption by up to 0.02 eV (1.4%), a wider cell (where the site was the same) by 0.03 eV (2.2%), and more held layers by 0.04 eV (3.0%), where the percentages are of those energies' mean size.", "method": "Plane-wave PAW DFT in our DFT code. rev-vdW-DF2 made the structures and vibrations, from starts that learned potentials proposed, and r²SCAN+rVV10, optB88-vdW and RPBE are single points on those structures. optB88-vdW is close kin to rev-vdW-DF2, so their agreement shows little, and RPBE has no dispersion, so it binds large fragments too weakly. A star marks what is adsorbed. Each fragment is alone in its cell on a clean face, where a film that grows is crowded and rough. Energies are electronic, with no zero-point energy unless they say so. The slab is Cu64, with its lowest 32 atoms held, in a cell of 0.90 nm² by 25 Å, with a dipole correction. Its k-mesh is 2×2 shifted for structures and 4×4 shifted for energies, which are extrapolated from a Gaussian smearing of 0.2 eV. Each energy had a search for lower electronic states. rev-vdW-DF2's also tested for a magnet, and the other methods have spin only where it found one. Wavenumbers are with the slab held still, so by the reduced mass the stretch of a bond to one of its atoms is too low, by up to about half where that atom is much the lighter. Reactants and products are each at their lowest found, and apart, from runs that aren't among those timed here. Atoms count as bonded within 1.22 times the sum of their covalent radii plus 0.1 Å, and hollows of different stacking aren't told apart.", "search": "The learned potential PET-MAD began 18 scans and 40 guesses with the bonds half made, and refined the lowest, which it also tried at 24 other places. Another learned potential climbed from 32 copies of the lowest tops. DFT tried 2 of the lowest paths, and a lower one may exist. Moves between sites and conformers are taken to be faster than the step. One calculator jumped between all these structures, which is the likely cause of any warning on its trajectory's energy.", "known_errors": ["Against 15 barriers of small molecules on Ru, Rh, Ir and NiAl, derived from measurements (three are those of functionals that match molecular beams, one of them RPBE), the mean absolute error was 0.41 eV (46% of the mean size) in rev-vdW-DF2, 0.50 (55%) in r²SCAN+rVV10, 0.35 (39%) in optB88-vdW and 0.16 (18%) in RPBE. On average rev-vdW-DF2 put the 7 from the gas 0.56 eV (77%) too low, the 5 splittings on the surface 0.29 eV (31%) too low and the 3 recombinations 0.28 eV (22%) too high. In rev-vdW-DF2, 29 differences between them of over 0.2 eV (0.87 on average) were 58% off, and 86% had the right sign. So rev-vdW-DF2 missed our pass mark (0.2 eV and 25%, with differences under 50% off and 85% right in sign). RPBE met it. Trends between faces are barely tested. No measured case had a halogen, a precursor or a large ligand, or was on Mo or a silicide.", "A random 162 steps were searched again on PET-MAD alone, about three times as hard and from another seed. In rev-vdW-DF2 its top was over 0.1 eV lower (about 14% of a typical barrier) in 24, and that much higher in 11. Only 10 of the lower ones were converged saddles that lead to the products, and those were at most 0.5 eV lower.", "As a test of the program alone, VASP made r²SCAN+rVV10 single points on the same structures for 1099 steps of smaller fragments without spin. Its barriers differed from our DFT code's by a mean 0.004 eV (0.6% of their mean size), and by at most 0.03."], "outcome": "The top is a saddle that was converged on DFT's forces, with a negative curvature along its mode. DFT relaxations from its two sides gave the structures before and after it. Those could stop at 0.05 eV/Å, so either may be a shelf and no true minimum.", "top_above_the_reactants_eV": {"rev-vdW-DF2": 1.02, "r²SCAN+rVV10": 0.97, "optB88-vdW": 1.09, "RPBE": 1.26, "range": "0.29 eV, 27% of their mean size (0.12 eV without RPBE)"}, "reaction_energy_eV": {"rev-vdW-DF2": 0.49, "r²SCAN+rVV10": 0.35, "optB88-vdW": 0.53, "RPBE": 0.69, "range": "0.34 eV, 66% of their mean size (0.18 eV without RPBE)", "signs": "agree"}, "rates": {"about": "By transition-state theory, at kT/h over the highest in free energy of the top and the two sides, with no tunnelling, diffusion or count of equivalent paths. Where two fragments meet, a constant is per site, and is to be multiplied by both coverages. The adsorbate's atoms vibrate harmonically on a rigid slab, with imaginary modes and those under 50 cm⁻¹ raised to that, which understates the entropy of what is loosely bound.", "°C": [200, 300, 400], "forward": {"rev-vdW-DF2_zero_point_change_to_the_top_eV": -0.19, "rev-vdW-DF2_prefactor_over_the_top_at_300_°C_per_s": "6.1e+11", "log10_rate_constant_per_s": {"rev-vdW-DF2": [2.8, 4.4, 5.6], "r²SCAN+rVV10": [3.3, 4.8, 5.9], "optB88-vdW": [2.1, 3.8, 5.0], "RPBE": [0.3, 2.3, 3.8], "range": [3.0, 2.5, 2.1], "range_without_RPBE": [1.2, 1.0, 0.9]}}, "backward": {"rev-vdW-DF2_zero_point_change_to_the_top_eV": -0.05, "rev-vdW-DF2_prefactor_over_the_top_at_300_°C_per_s": "5.6e+12", "log10_rate_constant_per_s": {"rev-vdW-DF2": [7.5, 8.5, 9.2], "r²SCAN+rVV10": [6.6, 7.7, 8.5], "optB88-vdW": [7.3, 8.3, 9.0], "RPBE": [7.2, 8.2, 8.9], "range": [0.9, 0.8, 0.7], "range_without_RPBE": [0.9, 0.8, 0.7]}}}, "in_rev-vdW-DF2": {"apart": {"CH3N(CH)CH3*": "C to 2 Cu", "CH3N(CH)CH2*": "C to 2 Cu; C to 1 Cu", "H*": "H to 3 Cu"}, "along_the_path": {"before": {"eV_against_the_top_on_the_structures_mesh": -1.0, "parting_C8–H11_Å": 1.11, "bonded": "C to 2 Cu"}, "top": {"eV_against_the_top_on_the_structures_mesh": 0.0, "parting_C8–H11_Å": 1.81, "bonded": "C to 2 Cu; C to 1 Cu; H to 2 Cu"}, "after": {"eV_against_the_top_on_the_structures_mesh": -0.39, "parting_C8–H11_Å": 2.79, "bonded": "C to 2 Cu; C to 1 Cu; H to 3 Cu"}}, "at_the_top": {"bonds_to_the_slab_Å": {"C1–Cu(s)": [1.99, 2.08], "C8–Cu(s)": [2.37], "H11–Cu(s)": [1.68, 1.83]}, "own_bonds_Å": {"C1–N3": 1.38, "N3–C4": 1.47, "N3–C8": 1.37}, "bader_charge_e": -0.33, "bader_charges_e": {"C1": 0.07, "N3": -1.12, "C4": 0.32, "C8": 0.33}, "work_function_eV": {"clean": 5.02, "with_it": 3.82}, "d_band_centre_of_the_bonded_atoms_when_clean_eV": -2.44, "largest_move_of_a_slab_atom_Å": 0.18, "wavenumbers_cm-1": "721i 74 88 132 156 194 210 295 450 495 551 580 625 728 873 894 1050 1065 1092 1193 1225 1290 1363 1389 1428 1435 1453 2917 2943 2982 3010 3058 3120", "structure_Å": "C1 0.00 0.00 1.70; H2 0.79 -0.59 2.19; N3 -1.02 0.20 2.61; C4 -1.27 -0.85 3.61; H5 -1.98 -1.58 3.18; H6 -1.70 -0.41 4.52; H7 -0.33 -1.36 3.84; C8 -2.02 1.11 2.41; H9 -1.70 2.12 2.12; H10 -2.85 1.07 3.11; H11 -3.09 0.43 1.13; Cu(s) -0.70 -1.05 0.04; Cu(s) 0.51 1.18 0.18; Cu(s) -2.10 1.25 0.04; Cu(s) -3.32 -1.00 0.01"}}, "run_times": ["a search for a fragment's poses with the learned potential PET-MAD (75 atoms): 678 s on 16 vCPUs (Intel Xeon).", "a search for a step's saddles with the learned potential PET-MAD (75 atoms): 1,711 s on 16 vCPUs (Intel Xeon).", "rev-vdW-DF2 search for a saddle and its ends in our DFT code, with the learned potential PET-MAD choosing the steps (75 atoms): 692 s on 16 vCPUs (AMD EPYC).", "rev-vdW-DF2 relaxation of a slab in our DFT code (64 atoms): 33 s on 16 vCPUs (AMD EPYC).", "rev-vdW-DF2 single point on a slab in our DFT code, with a search for lower electronic states, 3 runs (64 to 75 atoms): 22 to 979 s each on 16 vCPUs (AMD EPYC, Intel Xeon).", "r²SCAN+rVV10 single point on a slab in our DFT code, with a search for lower electronic states, 2 runs (64 to 75 atoms): 210 to 256 s each on 16 vCPUs (AMD EPYC, Intel Xeon).", "optB88-vdW single point on a slab in our DFT code, with a search for lower electronic states, 2 runs (64 to 75 atoms): 73 to 101 s each on 16 vCPUs (AMD EPYC, Intel Xeon).", "RPBE single point on a slab in our DFT code, with a search for lower electronic states, 2 runs (64 to 75 atoms): 50 to 163 s each on 16 vCPUs (AMD EPYC, Intel Xeon).", "searches for saddles and their ends with a learned potential, and not DFT (75 atoms): 24 s on one shared H100.", "rev-vdW-DF2 force constants of an adsorbate by finite differences in our DFT code, 2 runs (75 atoms): 535 to 976 s each on 16 vCPUs (Intel Xeon)."]}